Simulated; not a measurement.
{"formula": "MnPS3", "space_group": "C2/m", "property": "the gap and the moments in HISS, a hybrid with two range separations", "method": {"name": "a middle-range hybrid, starting from the crystal as relaxed in r²SCAN+rVV10", "program": "dft", "run_in": "HISS", "in_general": "HISS has exact exchange only at middle range (Lucero et al., 2012). Spin–orbit coupling and zero-point motion are left out. Allowing for those, in our tests it usually beat HSE06 in main-group semiconductors above 1.5 eV (tetrahedral ones mostly within 0.3), copper and silver halides, and wide-gap ionic crystals, though there it stays too narrow. Narrower gaps were too wide, and transition-metal oxides' by up to 3 eV. The DFT code gives the levels and the moments, and our own scripts find the band edges among them.", "caveats": ["The authors of HISS fitted its three parameters partly to the band gaps of a small set of solids, and this crystal may have been among them."]}, "notes": ["The DFT code calculated the crystal as relaxed in r²SCAN+rVV10, with no atom moved and in its magnetic order, in HISS, which has exact exchange only at middle range, on PBE: at most 36%, where two electrons are 0.8 Å apart, and none where they meet or are far apart."], "values": {"band_gap_by_HISS_in_eV": 3.54, "excess_of_the_least_direct_gap_over_the_band_gap_by_HISS_in_eV": 0.05}, "structure": {"cell": {"a": 6.03, "b": 10.45, "c": 6.781, "beta": 107.02}, "sites": [["Mn", "4g", 0, 0.1673, 0], ["P", "4i", 0.4438, 0, 0.8305], ["S", "4i", 0.2558, 0, 0.248], ["S", "8j", 0.2449, 0.3373, 0.2497]], "relaxed_in": "r²SCAN+rVV10", "starting_structure": "a calculated one from the Materials Project"}, "notes_on_the_results": {"notes": ["Band gap (HISS): 3.54 eV, indirect, from a point near k = (0.4, 1, −0.31) to a point near k = (0.65, 0, −0.39). The least direct gap is 3.59 eV, at a point near k = (0.33, 1, −0.33). r²SCAN+rVV10's own gap is 1.88 eV, and its least direct gap is 1.95 eV. Here k is in the reciprocal axes of the conventional cell.", "Moments in HISS: Mn 4.48 (4.33 before) μB, with a net moment of 0.00 μB per formula unit."]}, "run_times": {"this_calculation": ["HISS single point with band energies (10 atoms, 36 k-points, bands at 6 k-points, spin-polarised): 3.9 min on 16 vCPUs (AMD EPYC)."]}}